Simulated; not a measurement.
{"formula": "CuZn(SO4)2", "space_group": "C2/m", "property": "band gap", "method": {"name": "HSE06, without phonons or spin–orbit coupling", "program": "dft", "known_error": "In our tests on nine magnetic oxides of copper, HSE06's gap was always wider than the measured one, by 1.4 eV on average."}, "notes": ["Whether the gap is direct is judged in the zone of the magnetic cell, which is twice as large as the crystal's primitive cell and folds its bands.", "Excitations within a partly filled d shell can absorb light far below this gap.", "The remaining notes are on the crystal's structure and ground state.", "r²SCAN can choose the wrong magnetic order, or give one to a crystal that really has none."], "structure": {"cell": {"a": 7.797, "b": 5.252, "c": 6.52, "beta": 92.27}, "sites": [["Cu", "2a", 0, 0, 0], ["Zn", "2c", 0, 0, 0.5], ["S", "4i", 0.3474, 0, 0.2535], ["O", "4i", 0.2404, 0, 0.062], ["O", "4i", 0.248, 0, 0.4385], ["O", "8j", 0.0409, 0.2689, 0.7461]], "relaxed_in": "r²SCAN", "starting_structure": "a calculated one, made by putting other elements into a structure from the Materials Project or the Crystallography Open Database and relaxing it with the learned potential PET-OMat"}, "values": {"band_gap_eV": 3.4, "gap_type": "indirect", "least_direct_gap_eV": 3.56, "sizes_of_the_largest_moments_within_atomic_spheres_μB": {"Cu": 0.8}}, "ground_state": {"method": "r²SCAN", "program": "dft", "energy_above_hull_meV_per_atom": 17, "band_gap_eV": 0.95, "magnetic_order": "antiferromagnetic"}, "notes_on_the_results": {"notes": ["The remaining notes are on the crystal's structure and ground state.", "The crystal lies 17 meV per atom above another structure of this formula, one built by analogy with a form of CuMgS₂O₈, in space group P2_1/c."]}, "run_times": {"this_property": ["HSE06 single point with band energies (24 atoms, 30 k-points, bands at 8 k-points, spin-polarised): 58 s on 16 vCPUs (AMD EPYC)."]}}